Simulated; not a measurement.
{"material": "monolayer MoTe₂ on Ti(10-10)", "family": "contacts to monolayer semiconductors", "design": {"channel": "MoTe2", "contact": "Ti", "face": "(10-10)"}, "system": "monolayer MoTe₂ on Ti(10-10)", "channel": "MoTe₂", "contact": "Ti", "contact_structure": "hcp", "contact_face": "(10-10)", "method": "One unstrained sheet on a slab of the contact, relaxed in r²SCAN+rVV10 by our DFT code, with 0.1 eV of Gaussian smearing, from a structure that the learned potential PET-MAD had chosen and relaxed. The free sheet's HSE06 band edges, with spin–orbit shifts from r²SCAN in VASP, are placed by the electrostatic potential at the sheet's innermost atoms. The values are the cells' weighted mean.", "check_against_measurements": {"summary": "Against published spectra of 18 monolayers on clean conductors (such as those of Bruix et al.), hole barriers were 0.20 eV off (root mean square, and 0.64 at worst), and the change from one channel to another 0.13 eV off, while three monolayer transistors' electron barriers (Xing et al. and Liu et al.) were 0.16 to 0.63 eV under the calculated ones. The change from one contact to another is much less sure: in those spectra it was 0.23 eV off, no better than predicting no change (0.20), and in devices, mostly of thicker flakes that were calculated as one sheet, it was 0.34 eV off against 0.42, a gain that rests on one laboratory's series, with only 5 of 14 large calculated changes measured at half their size or more. One more measured contact gave no result, as its relaxation didn't settle. A later comparison, with one spectrum each of MoSSe, WSSe, PtTe₂, phosphorene, arsenene and PbI₂ (such as that of Sakano et al.), was worse: their hole barriers were 0.38 eV off (0.73 for phosphorene), and a change of channel 0.41 eV, against 0.73 for predicting none. Beyond those, only the dichalcogenides of Mo and W, PtSe₂, InSe and GaSe were compared. The other properties, the metallic compounds and most of the other contacts weren't.", "properties": {"electron barrier": {"bar": "missed, with an error of 0.23 eV in a change of contact in spectra, against 0.20 for predicting no change, though it met the bar in devices and, over all the spectra, for a change of channel", "least_change_taken_as_resolved": "0.45 eV"}, "hole barrier": {"bar": "missed, with an error of 0.23 eV in a change of contact in spectra, against 0.20 for predicting no change, though it met the bar in devices and, over all the spectra, for a change of channel", "least_change_taken_as_resolved": "0.45 eV"}}, "failed": {"a barrier's change between two contacts, against spectra": "an error in a change of 0.23 eV, against a bar of 0.40 and 0.20 for predicting no change, though it beat that against devices"}}, "limits": "This is an ideal, clean and static contact to an undoped sheet, unlike a metal that is evaporated straight onto one. The free sheet's edges are moved rigidly, which leaves out the contact's screening of the gap and the mixing of their states. Barriers read from transistors can be far lower. Only pure Fe, Co and Ni have spin, and no charge density wave is looked for, though a contact's free top layer can relax into one. The sheet can shift one thin slab's work function by up to about 0.3 eV.", "caution": "Some of these results are doubtful; see the notes after them.", "definitions": "The electron barrier is the sheet's conduction edge less the Fermi level, and the hole barrier the Fermi level less its valence edge. The spacing is between the two facing planes of atoms. The work of separation parts the two without letting either relax.", "free_sheet": {"structure": "2H", "lattice_A": [3.539, 3.539], "ionisation_energy_eV": 5.079, "electron_affinity_eV": 3.703}, "values": {"electron_barrier_eV": 0.742, "hole_barrier_eV": 0.634, "work_function_of_slab_underside_eV": 3.968, "vacuum_level_change_on_adding_sheet_eV": 0.376, "rigid_work_of_separation_J_per_m2": 2.101, "spacing_between_outer_planes_A": 2.153}, "cells": [{"contact_thickness": "8 planes", "contact_strains": [0.0318, -0.0298], "area_A2": 108.45, "weight": 0.5, "values": {"electron_barrier_eV": 0.745, "hole_barrier_eV": 0.631, "work_function_of_slab_underside_eV": 3.957, "vacuum_level_change_on_adding_sheet_eV": 0.388, "rigid_work_of_separation_J_per_m2": 2.111, "spacing_between_outer_planes_A": 2.149}, "largest_force_eV_per_A": 0.038, "structure_from_learned_potential": {"cell_A": [[-1.769, 9.194, 0.0], [-10.616, -6.129, 0.0], [0.0, 0.0, 28.185]], "symbols": ["Mo", "Te", "Te", "Mo", "Te", "Te", "Mo", "Te", "Te", "Mo", "Te", "Te", "Mo", "Te", "Te", "Mo", "Te", "Te", "Mo", "Te", "Te", "Mo", "Te", "Te", "Mo", "Te", "Te", "Mo", "Te", "Te", "Ti", "Ti", "Ti", "Ti", "Ti", "Ti", "Ti", "Ti", "Ti", "Ti", "Ti", "Ti", "Ti", "Ti", "Ti", "Ti", "Ti", "Ti", "Ti", "Ti", "Ti", "Ti", "Ti", "Ti", "Ti", "Ti", "Ti", "Ti", "Ti", "Ti", "Ti", "Ti", "Ti", "Ti", "Ti", "Ti", "Ti", "Ti", "Ti", "Ti", "Ti", "Ti", "Ti", "Ti", "Ti", "Ti", "Ti", "Ti", "Ti", "Ti", "Ti", "Ti", "Ti", "Ti", "Ti", "Ti", "Ti", "Ti", "Ti", "Ti", "Ti", "Ti", "Ti", "Ti"], "positions_A": [[-10.937, 4.368, 19.306], [-10.879, 6.29, 21.135], [-10.88, 6.092, 17.133], [-12.434, 7.352, 19.199], [-12.632, 9.259, 21.103], [-12.612, 9.431, 17.291], [-7.002, 4.271, 19.234], [-7.372, 6.193, 21.036], [-7.283, 6.198, 17.15], [-9.197, 7.092, 19.196], [-9.058, 9.175, 21.054], [-9.042, 9.262, 17.507], [-10.857, 10.114, 19.303], [-10.775, 12.373, 20.936], [-10.76, 12.345, 17.747], [-5.49, 6.961, 19.268], [-5.586, 9.151, 21.063], [-5.588, 9.179, 17.704], [-7.342, 10.438, 19.351], [-7.267, 12.392, 21.185], [-7.185, 12.162, 17.294], [-2.05, 7.116, 19.302], [-1.945, 9.231, 21.116], [-2.014, 9.25, 17.646], [-3.754, 10.218, 19.396], [-3.758, 12.448, 20.941], [-3.792, 12.335, 17.654], [-5.737, 13.512, 19.241], [-5.545, 15.378, 21.164], [-5.532, 15.52, 17.167], [-0.7, 4.306, 15.518], [-0.016, 0.016, 15.009], [-3.673, 4.12, 15.529], [-2.809, -0.423, 15.178], [-6.971, 3.986, 15.442], [-5.689, -0.676, 15.311], [-9.616, 3.419, 15.125], [-8.619, -0.992, 15.278], [-9.572, -3.616, 14.377], [-10.583, 0.865, 14.468], [-1.935, 2.109, 14.388], [-2.744, 6.599, 14.473], [-4.815, 1.807, 14.471], [-5.608, 6.274, 14.531], [-7.63, 1.398, 14.403], [-6.761, -3.169, 14.488], [-10.063, -1.341, 12.828], [-10.948, 3.256, 12.828], [-2.322, 4.406, 12.828], [-1.438, -0.192, 12.828], [-5.198, 4.022, 12.828], [-4.313, -0.575, 12.828], [-8.073, 3.639, 12.828], [-7.188, -0.958, 12.828], [-8.183, -3.448, 11.967], [-9.068, 1.149, 11.967], [-11.059, -3.831, 11.967], [-11.943, 0.766, 11.967], [-3.318, 1.915, 11.967], [-4.202, 6.512, 11.967], [-6.193, 1.532, 11.967], [-7.078, 6.129, 11.967], [-8.626, -1.149, 10.258], [-9.51, 3.448, 10.258], [-0.885, 4.597, 10.258], [0.0, 0.0, 10.258], [-3.76, 4.214, 10.258], [-2.875, -0.383, 10.258], [-6.635, 3.831, 10.258], [-5.75, -0.766, 10.258], [-6.746, -3.256, 9.402], [-7.63, 1.341, 9.402], [-9.621, -3.639, 9.402], [-10.506, 0.958, 9.402], [-1.88, 2.107, 9.402], [-2.765, 6.704, 9.402], [-4.755, 1.724, 9.402], [-5.64, 6.321, 9.402], [-7.188, -0.958, 7.829], [-8.073, 3.639, 7.829], [-10.063, -1.341, 7.829], [-10.948, 3.256, 7.829], [-2.322, 4.406, 7.829], [-1.438, -0.192, 7.829], [-5.198, 4.022, 7.829], [-4.313, -0.575, 7.829], [-7.078, 6.129, 7.0], [-6.193, 1.532, 7.0], [-8.183, -3.448, 7.0], [-9.068, 1.149, 7.0], [-11.059, -3.831, 7.0], [-11.943, 0.766, 7.0], [-3.318, 1.915, 7.0], [-4.202, 6.512, 7.0]]}, "structure_after_dft": {"cell_A": [[-1.769, 9.194, 0.0], [-10.616, -6.129, 0.0], [0.0, 0.0, 28.185]], "symbols": ["Mo", "Te", "Te", "Mo", "Te", "Te", "Mo", "Te", "Te", "Mo", "Te", "Te", "Mo", "Te", "Te", "Mo", "Te", "Te", "Mo", "Te", "Te", "Mo", "Te", "Te", "Mo", "Te", "Te", "Mo", "Te", "Te", "Ti", "Ti", "Ti", "Ti", "Ti", "Ti", "Ti", "Ti", "Ti", "Ti", "Ti", "Ti", "Ti", "Ti", "Ti", "Ti", "Ti", "Ti", "Ti", "Ti", "Ti", "Ti", "Ti", "Ti", "Ti", "Ti", "Ti", "Ti", "Ti", "Ti", "Ti", "Ti", "Ti", "Ti", "Ti", "Ti", "Ti", "Ti", "Ti", "Ti", "Ti", "Ti", "Ti", "Ti", "Ti", "Ti", "Ti", "Ti", "Ti", "Ti", "Ti", "Ti", "Ti", "Ti", "Ti", "Ti", "Ti", "Ti", "Ti", "Ti", "Ti", "Ti", "Ti", "Ti"], "positions_A": [[-10.593, 4.579, 19.319], [-10.745, 6.378, 21.257], [-10.69, 6.134, 17.028], [-12.299, 7.408, 19.29], [-12.449, 9.334, 21.167], [-12.461, 9.51, 17.27], [-6.941, 4.33, 19.237], [-7.202, 6.335, 20.976], [-7.084, 6.31, 17.13], [-9.173, 7.116, 19.226], [-8.882, 9.241, 21.041], [-8.884, 9.28, 17.526], [-10.73, 10.131, 19.301], [-10.612, 12.399, 20.963], [-10.608, 12.345, 17.725], [-5.202, 7.081, 19.288], [-5.412, 9.266, 21.084], [-5.383, 9.303, 17.729], [-7.169, 10.514, 19.344], [-7.114, 12.502, 21.142], [-7.03, 12.31, 17.389], [-1.863, 7.094, 19.33], [-1.717, 9.338, 21.071], [-1.775, 9.354, 17.805], [-3.612, 10.397, 19.429], [-3.612, 12.552, 21.032], [-3.626, 12.453, 17.661], [-5.487, 13.673, 19.298], [-5.353, 15.5, 21.25], [-5.326, 15.664, 17.17], [-0.622, 4.33, 15.425], [-0.033, -0.117, 15.122], [-3.608, 4.164, 15.504], [-2.871, -0.432, 15.168], [-6.956, 3.984, 15.529], [-5.742, -0.642, 15.217], [-9.595, 3.308, 15.162], [-8.627, -0.886, 15.226], [-9.589, -3.665, 14.378], [-10.68, 0.845, 14.452], [-1.874, 2.105, 14.413], [-2.879, 6.644, 14.428], [-4.746, 1.797, 14.448], [-5.708, 6.279, 14.497], [-7.596, 1.419, 14.362], [-6.812, -3.198, 14.507], [-10.063, -1.341, 12.819], [-10.948, 3.256, 12.819], [-2.322, 4.406, 12.819], [-1.438, -0.192, 12.819], [-5.198, 4.022, 12.819], [-4.313, -0.575, 12.819], [-8.073, 3.639, 12.819], [-7.188, -0.958, 12.819], [-8.183, -3.448, 11.935], [-9.068, 1.149, 11.935], [-11.059, -3.831, 11.935], [-11.943, 0.766, 11.935], [-3.318, 1.915, 11.935], [-4.202, 6.512, 11.935], [-6.193, 1.532, 11.935], [-7.078, 6.129, 11.935], [-8.626, -1.149, 10.286], [-9.51, 3.448, 10.286], [-0.885, 4.597, 10.286], [0.0, 0.0, 10.286], [-3.76, 4.214, 10.286], [-2.875, -0.383, 10.286], [-6.635, 3.831, 10.286], [-5.75, -0.766, 10.286], [-6.746, -3.256, 9.398], [-7.63, 1.341, 9.398], [-9.621, -3.639, 9.398], [-10.506, 0.958, 9.398], [-1.88, 2.107, 9.398], [-2.765, 6.704, 9.398], [-4.755, 1.724, 9.398], [-5.64, 6.321, 9.398], [-7.188, -0.958, 7.807], [-8.073, 3.639, 7.807], [-10.063, -1.341, 7.807], [-10.948, 3.256, 7.807], [-2.322, 4.406, 7.807], [-1.438, -0.192, 7.807], [-5.198, 4.022, 7.807], [-4.313, -0.575, 7.807], [-7.078, 6.129, 6.97], [-6.193, 1.532, 6.97], [-8.183, -3.448, 6.97], [-9.068, 1.149, 6.97], [-11.059, -3.831, 6.97], [-11.943, 0.766, 6.97], [-3.318, 1.915, 6.97], [-4.202, 6.512, 6.97]]}}, {"contact_thickness": "10 planes", "contact_strains": [0.0318, -0.0298], "area_A2": 108.45, "weight": 0.5, "values": {"electron_barrier_eV": 0.739, "hole_barrier_eV": 0.636, "work_function_of_slab_underside_eV": 3.98, "vacuum_level_change_on_adding_sheet_eV": 0.363, "rigid_work_of_separation_J_per_m2": 2.091, "spacing_between_outer_planes_A": 2.156}, "largest_force_eV_per_A": 0.03, "structure_from_learned_potential": {"cell_A": [[-1.769, 9.194, 0.0], [-10.616, -6.129, 0.0], [0.0, 0.0, 30.741]], "symbols": ["Mo", "Te", "Te", "Mo", "Te", "Te", "Mo", "Te", "Te", "Mo", "Te", "Te", "Mo", "Te", "Te", "Mo", "Te", "Te", "Mo", "Te", "Te", "Mo", "Te", "Te", "Mo", "Te", "Te", "Mo", "Te", "Te", "Ti", "Ti", "Ti", "Ti", "Ti", "Ti", "Ti", "Ti", "Ti", "Ti", "Ti", "Ti", "Ti", "Ti", "Ti", "Ti", "Ti", "Ti", "Ti", "Ti", "Ti", "Ti", "Ti", "Ti", "Ti", "Ti", "Ti", "Ti", "Ti", "Ti", "Ti", "Ti", "Ti", "Ti", "Ti", "Ti", "Ti", "Ti", "Ti", "Ti", "Ti", "Ti", "Ti", "Ti", "Ti", "Ti", "Ti", "Ti", "Ti", "Ti", "Ti", "Ti", "Ti", "Ti", "Ti", "Ti", "Ti", "Ti", "Ti", "Ti", "Ti", "Ti", "Ti", "Ti", "Ti", "Ti", "Ti", "Ti", "Ti", "Ti", "Ti", "Ti", "Ti", "Ti", "Ti", "Ti", "Ti", "Ti", "Ti", "Ti"], "positions_A": [[-21.298, -0.16, 21.856], [-21.193, 1.954, 23.67], [-21.264, 1.973, 20.199], [-23.001, 2.942, 21.95], [-23.006, 5.171, 23.497], [-23.04, 5.059, 20.208], [-17.72, -0.226, 21.859], [-17.638, 2.034, 23.491], [-17.623, 2.006, 20.304], [-19.571, 3.221, 21.862], [-19.512, 5.143, 23.69], [-19.513, 4.946, 19.689], [-21.068, 6.204, 21.754], [-21.263, 8.112, 23.659], [-21.243, 8.284, 19.847], [-15.633, 3.125, 21.79], [-16.004, 5.048, 23.592], [-15.916, 5.051, 19.705], [-17.831, 5.945, 21.752], [-17.69, 8.029, 23.611], [-17.674, 8.115, 20.064], [-12.598, 3.171, 21.797], [-12.405, 5.037, 23.719], [-12.395, 5.178, 19.721], [-14.12, 5.813, 21.824], [-14.217, 8.005, 23.618], [-14.22, 8.032, 20.262], [-15.974, 9.292, 21.908], [-15.898, 11.246, 23.741], [-15.816, 11.014, 19.849], [-0.819, 4.559, 17.738], [0.082, -0.094, 18.084], [-3.698, 4.305, 17.872], [-3.218, -0.227, 18.001], [-6.628, 3.989, 17.834], [-5.856, -0.806, 17.679], [-9.329, 3.16, 18.074], [-8.641, -1.142, 17.563], [-9.61, -3.746, 17.025], [-10.56, 0.961, 16.942], [-1.856, 2.061, 17.084], [-2.824, 6.785, 17.024], [-4.775, 1.809, 17.04], [-5.638, 6.377, 16.952], [-7.585, 1.361, 16.932], [-6.829, -3.355, 17.02], [-10.063, -1.341, 15.38], [-10.948, 3.256, 15.38], [-2.322, 4.406, 15.38], [-1.438, -0.192, 15.38], [-5.198, 4.022, 15.38], [-4.313, -0.575, 15.38], [-8.073, 3.639, 15.38], [-7.188, -0.958, 15.38], [-8.183, -3.448, 14.51], [-9.068, 1.149, 14.51], [-11.059, -3.831, 14.51], [-11.943, 0.766, 14.51], [-3.318, 1.915, 14.51], [-4.202, 6.512, 14.51], [-6.193, 1.532, 14.51], [-7.078, 6.129, 14.51], [-8.626, -1.149, 12.82], [-9.51, 3.448, 12.82], [-0.885, 4.597, 12.82], [0.0, 0.0, 12.82], [-3.76, 4.214, 12.82], [-2.875, -0.383, 12.82], [-6.635, 3.831, 12.82], [-5.75, -0.766, 12.82], [-6.746, -3.256, 11.959], [-7.63, 1.341, 11.959], [-9.621, -3.639, 11.959], [-10.506, 0.958, 11.959], [-1.88, 2.107, 11.959], [-2.765, 6.704, 11.959], [-4.755, 1.724, 11.959], [-5.64, 6.321, 11.959], [-7.188, -0.958, 10.267], [-8.073, 3.639, 10.267], [-10.063, -1.341, 10.267], [-10.948, 3.256, 10.267], [-2.322, 4.406, 10.267], [-1.438, -0.192, 10.267], [-5.198, 4.022, 10.267], [-4.313, -0.575, 10.267], [-7.078, 6.129, 9.405], [-6.193, 1.532, 9.405], [-8.183, -3.448, 9.405], [-9.068, 1.149, 9.405], [-11.059, -3.831, 9.405], [-11.943, 0.766, 9.405], [-3.318, 1.915, 9.405], [-4.202, 6.512, 9.405], [-5.75, -0.766, 7.834], [-6.635, 3.831, 7.834], [-8.626, -1.149, 7.834], [-9.51, 3.448, 7.834], [-0.885, 4.597, 7.834], [0.0, 0.0, 7.834], [-3.76, 4.214, 7.834], [-2.875, -0.383, 7.834], [-5.64, 6.321, 7.0], [-4.755, 1.724, 7.0], [-6.746, -3.256, 7.0], [-7.63, 1.341, 7.0], [-9.621, -3.639, 7.0], [-10.506, 0.958, 7.0], [-1.88, 2.107, 7.0], [-2.765, 6.704, 7.0]]}, "structure_after_dft": {"cell_A": [[-1.769, 9.194, 0.0], [-10.616, -6.129, 0.0], [0.0, 0.0, 30.741]], "symbols": ["Mo", "Te", "Te", "Mo", "Te", "Te", "Mo", "Te", "Te", "Mo", "Te", "Te", "Mo", "Te", "Te", "Mo", "Te", "Te", "Mo", "Te", "Te", "Mo", "Te", "Te", "Mo", "Te", "Te", "Mo", "Te", "Te", "Ti", "Ti", "Ti", "Ti", "Ti", "Ti", "Ti", "Ti", "Ti", "Ti", "Ti", "Ti", "Ti", "Ti", "Ti", "Ti", "Ti", "Ti", "Ti", "Ti", "Ti", "Ti", "Ti", "Ti", "Ti", "Ti", "Ti", "Ti", "Ti", "Ti", "Ti", "Ti", "Ti", "Ti", "Ti", "Ti", "Ti", "Ti", "Ti", "Ti", "Ti", "Ti", "Ti", "Ti", "Ti", "Ti", "Ti", "Ti", "Ti", "Ti", "Ti", "Ti", "Ti", "Ti", "Ti", "Ti", "Ti", "Ti", "Ti", "Ti", "Ti", "Ti", "Ti", "Ti", "Ti", "Ti", "Ti", "Ti", "Ti", "Ti", "Ti", "Ti", "Ti", "Ti", "Ti", "Ti", "Ti", "Ti", "Ti", "Ti"], "positions_A": [[-21.133, -0.19, 21.877], [-20.986, 2.052, 23.618], [-21.039, 2.068, 20.348], [-22.878, 3.108, 21.97], [-22.875, 5.261, 23.577], [-22.891, 5.164, 20.198], [-17.608, -0.208, 21.852], [-17.49, 2.052, 23.516], [-17.485, 2.003, 20.27], [-19.244, 3.416, 21.869], [-19.393, 5.223, 23.801], [-19.348, 4.996, 19.599], [-20.95, 6.248, 21.832], [-21.099, 8.178, 23.711], [-21.106, 8.356, 19.824], [-15.587, 3.177, 21.789], [-15.848, 5.172, 23.538], [-15.734, 5.153, 19.681], [-17.807, 5.956, 21.78], [-17.531, 8.086, 23.59], [-17.54, 8.12, 20.078], [-12.362, 3.319, 21.844], [-12.236, 5.146, 23.796], [-12.206, 5.306, 19.722], [-13.861, 5.921, 21.838], [-14.059, 8.106, 23.63], [-14.031, 8.139, 20.27], [-15.815, 9.348, 21.887], [-15.759, 11.337, 23.685], [-15.677, 11.152, 19.939], [-0.873, 4.54, 17.713], [0.124, -0.062, 18.042], [-3.751, 4.339, 17.77], [-3.202, -0.224, 18.077], [-6.64, 4.081, 17.761], [-5.83, -0.918, 17.699], [-9.264, 3.189, 17.966], [-8.65, -1.285, 17.667], [-9.738, -3.705, 16.975], [-10.497, 0.954, 16.964], [-1.962, 2.069, 17.05], [-2.753, 6.769, 16.983], [-4.827, 1.777, 17.042], [-5.606, 6.393, 16.904], [-7.608, 1.313, 16.935], [-6.921, -3.374, 17.004], [-10.063, -1.341, 15.371], [-10.948, 3.256, 15.371], [-2.322, 4.406, 15.371], [-1.438, -0.192, 15.371], [-5.198, 4.022, 15.371], [-4.313, -0.575, 15.371], [-8.073, 3.639, 15.371], [-7.188, -0.958, 15.371], [-8.183, -3.448, 14.488], [-9.068, 1.149, 14.488], [-11.059, -3.831, 14.488], [-11.943, 0.766, 14.488], [-3.318, 1.915, 14.488], [-4.202, 6.512, 14.488], [-6.193, 1.532, 14.488], [-7.078, 6.129, 14.488], [-8.626, -1.149, 12.829], [-9.51, 3.448, 12.829], [-0.885, 4.597, 12.829], [0.0, 0.0, 12.829], [-3.76, 4.214, 12.829], [-2.875, -0.383, 12.829], [-6.635, 3.831, 12.829], [-5.75, -0.766, 12.829], [-6.746, -3.256, 11.954], [-7.63, 1.341, 11.954], [-9.621, -3.639, 11.954], [-10.506, 0.958, 11.954], [-1.88, 2.107, 11.954], [-2.765, 6.704, 11.954], [-4.755, 1.724, 11.954], [-5.64, 6.321, 11.954], [-7.188, -0.958, 10.294], [-8.073, 3.639, 10.294], [-10.063, -1.341, 10.294], [-10.948, 3.256, 10.294], [-2.322, 4.406, 10.294], [-1.438, -0.192, 10.294], [-5.198, 4.022, 10.294], [-4.313, -0.575, 10.294], [-7.078, 6.129, 9.402], [-6.193, 1.532, 9.402], [-8.183, -3.448, 9.402], [-9.068, 1.149, 9.402], [-11.059, -3.831, 9.402], [-11.943, 0.766, 9.402], [-3.318, 1.915, 9.402], [-4.202, 6.512, 9.402], [-5.75, -0.766, 7.821], [-6.635, 3.831, 7.821], [-8.626, -1.149, 7.821], [-9.51, 3.448, 7.821], [-0.885, 4.597, 7.821], [0.0, 0.0, 7.821], [-3.76, 4.214, 7.821], [-2.875, -0.383, 7.821], [-5.64, 6.321, 6.985], [-4.755, 1.724, 6.985], [-6.746, -3.256, 6.985], [-7.63, 1.341, 6.985], [-9.621, -3.639, 6.985], [-10.506, 0.958, 6.985], [-1.88, 2.107, 6.985], [-2.765, 6.704, 6.985]]}}], "notes_on_the_results": {"notes": ["in the first cell, the contact's top atoms have rearranged, by up to 0.43 Å over the learned potential's relaxation and DFT's, while the slab's underside was held flat, so the barriers and the step in the vacuum level include any change that this makes in the contact", "in the first cell, the atoms of the sheet's lowest plane lie from 1.73 to 2.51 Å over the contact's top plane, and the barriers are means over places that differ by up to 0.22 eV", "in the second cell, the contact's top atoms have rearranged, by up to 0.44 Å over the learned potential's relaxation and DFT's, while the slab's underside was held flat, so the barriers and the step in the vacuum level include any change that this makes in the contact", "in the second cell, the atoms of the sheet's lowest plane lie from 1.76 to 2.51 Å over the contact's top plane, and the barriers are means over places that differ by up to 0.21 eV", "a bond in the sheet has changed by over 10%, so the barriers only say where the free sheet's edges would lie"]}, "run_times": ["starting structure from the learned potential PET-MAD, 2 runs (94 to 110 atoms): 73 to 79 s each on 16 vCPUs (AMD EPYC).", "r²SCAN+rVV10 relaxation in our DFT code (94 atoms): 1,258 s on 16 vCPUs (AMD EPYC).", "r²SCAN+rVV10 single point in our DFT code, 2 runs (94 to 110 atoms): 168 to 207 s each on 60 vCPUs (AMD EPYC).", "r²SCAN+rVV10 single points on the whole and its two parts in our DFT code (94 atoms): 365 s on 16 vCPUs (AMD EPYC).", "r²SCAN+rVV10 relaxation in our DFT code (110 atoms): 694 s on 60 vCPUs (AMD EPYC).", "r²SCAN+rVV10 single points on the whole and its two parts in our DFT code (110 atoms): 289 s on 60 vCPUs (AMD EPYC)."]}